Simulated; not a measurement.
{"formula": "Nb3Sb(PO4)6", "space_group": "R3", "property": "Pockels effect", "method": {"name": "r²SCAN perturbation theory for χ⁽²⁾, the Raman tensors, the Born charges and the vibrations at Γ, in a clamped cell at 0 K and at low optical frequency", "program": "The DFT code, with our own scripts for combining those by Veithen, Gonze and Ghosez's formula", "known_error": "In our tests on ten bulk crystals with gaps over 1.5 eV in r²SCAN, a main entry was typically 16% from the measured one and 0.6 to 1.3 times it, but three or four times off against films of AlN and GaN, and other entries were rougher."}, "notes": ["r is in Voigt's notation, with x along a and z along c. Symmetry gives the entries that aren't listed, and all change sign in the inverted crystal.", "Each largest value is over all polarisations of the light and directions of the field. The field's sense, which isn't given, is the one that makes r positive, and its parts' signs follow that.", "A field E changes the refractive index n by −n³rE/2.", "The values leave out spin–orbit coupling.", "The remaining notes are on the crystal's structure and ground state.", "The gap in r²SCAN is typically 20 to 30% too narrow, by our tests."], "values": {"largest_r_pm_per_V": 3.73, "largest_n3r_pm_per_V": 23.6, "largest_n3r_over_the_permittivity_along_the_field_pm_per_V": 1.92, "of_the_largest_r": {"light_polarised": "along c", "field": "along c", "electrons_part_pm_per_V": 1.37, "ions_part_pm_per_V": 2.35, "clamped_permittivity_along_the_field": 12.3, "vibrations_that_give_most": [{"frequency_cm-1": 280, "part_pm_per_V": 0.67, "kinetic_energy": "60% on O and 37% on Nb"}, {"frequency_cm-1": 79, "part_pm_per_V": 0.59, "kinetic_energy": "83% on O and 14% on P"}, {"frequency_cm-1": 336, "part_pm_per_V": 0.56, "kinetic_energy": "80% on O and 14% on Nb"}]}, "r_pm_per_V": {"r33": -3.73, "r22": 1.66, "r41": -1.04, "r11": 0.35, "r13": -0.27, "r51": 0.05}, "electrons_parts_pm_per_V": {"r33": -1.37, "r22": 1.51, "r41": 0.0, "r11": -0.24, "r13": 0.66, "r51": 0.69}, "ions_parts_pm_per_V": {"r33": -2.35, "r22": 0.15, "r41": -1.04, "r11": 0.59, "r13": -0.92, "r51": -0.64}, "refractive_indices_for_light_polarised": {"across c": 1.893, "along c": 1.851}}, "structure": {"cell": {"a": 8.743, "c": 22.339}, "sites": [["Nb", "3a", 0, 0, 0], ["Nb", "3a", 0, 0, 0.2188], ["Nb", "3a", 0, 0, 0.4984], ["Sb", "3a", 0, 0, 0.7199], ["P", "9b", 0.0005, 0.2842, 0.608], ["P", "9b", 0.024, 0.7451, 0.1081], ["O", "9b", 0.0195, 0.1949, 0.5511], ["O", "9b", 0.0456, 0.851, 0.1655], ["O", "9b", 0.0772, 0.8702, 0.0534], ["O", "9b", 0.0866, 0.8262, 0.7698], ["O", "9b", 0.149, 0.4656, 0.9306], ["O", "9b", 0.1746, 0.4441, 0.3268], ["O", "9b", 0.1642, 0.6868, 0.1142], ["O", "9b", 0.1824, 0.4525, 0.6195]], "relaxed_in": "r²SCAN", "starting_structure": "a calculated one from the Alexandria database"}, "ground_state": {"method": "r²SCAN", "program": "dft", "energy_above_hull_meV_per_atom": 0, "magnetic_order": "none"}, "notes_on_the_results": {"notes": ["The electrons' response keeps r²SCAN's own gap, which is about 2.0 eV on its k-mesh, though a mesh can miss the band edges. The cell is clamped, as above its acoustic resonances, so the part that a piezoelectric strain adds is left out.", "The product n³r is largest for about the same light and field as r.", "The ratio of n³r to the clamped permittivity along the field is largest for about the same light and field as r."]}, "run_times": {"this_property": ["r²SCAN DFPT Raman tensors and χ⁽²⁾ with their ground state (34 atoms, 3×3×3 k-mesh, further k-points of its own for the field's response): 3.2 min on 16 vCPUs (AMD EPYC).", "r²SCAN DFPT Γ-point phonons, permittivity and Born charges with their ground state (34 atoms, 3×3×3 k-mesh, further k-points of its own for the field's response): 97 s on 16 vCPUs (AMD EPYC).", "Together these used 77 vCPU-minutes."]}}